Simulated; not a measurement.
{"formula": "Cu2TaSe4", "space_group": "P-42m", "property": "electric field gradients and quadrupole couplings", "method": {"name": "r²SCAN+rVV10", "program": "dft", "known_error": "In our tests on 74 crystals, none a known magnet or with a U, 83 quadrupole couplings lay typically 10% from the measured ones, but small ones can be far off, and in four salts with nearly degenerate d orbitals Fe's Mössbauer splittings were mostly 1.6 to 3 times too large."}, "notes": ["The gradients are for atoms at rest. Vzz is the tensor's principal value of largest size. A coupling is the size of eQVzz/h, for the isotope's tabulated quadrupole moment Q (Stone, IAEA, INDC(NDS)-0833, 2021).", "Spin–orbit coupling is left out, which can move the gradients at and beside Ta. In our tests it moved some heavy elements' by next to nothing, and Bi's in Bi₂Se₃ by over half.", "The gradients are those of the magnetic state, whose order, uneven filling of the orbitals or slight distortion can give a site a gradient or an asymmetry that the structure's symmetry forbids. Where it makes a site's atoms differ, the largest is given. An NQR line leaves out the hyperfine field of that order, which would split it."], "caution": "Some of these results are doubtful; see the notes after them.", "values": {"sites": {"Cu": {"Vzz_1e21_V_per_m2": 1.31, "asymmetry": 0.24, "Vzz_axis": "at right angles to c", "isotope": "63Cu", "quadrupole_coupling_size_MHz": 6.97, "highest_NQR_line_MHz": 3.52}, "Ta": {"Vzz_1e21_V_per_m2": 14.5, "asymmetry": 0.0, "isotope": "181Ta", "quadrupole_coupling_size_MHz": 1108, "highest_NQR_line_MHz": 237}, "Se": {"Vzz_1e21_V_per_m2": -12.3, "asymmetry": 0.17}}}, "structure": {"cell": {"a": 5.703, "c": 5.178}, "sites": [["Cu", "2e", 0.5, 0, 0], ["Ta", "1a", 0, 0, 0], ["Se", "4n", 0.2513, 0.2513, 0.2553]], "relaxed_in": "r²SCAN+rVV10", "starting_structure": "a calculated one from the Alexandria database"}, "ground_state": {"method": "r²SCAN+rVV10", "program": "dft", "energy_above_hull_meV_per_atom": 89, "magnetic_order": "ferromagnetic", "kind_of_order_is_decided_in_this_method": false}, "notes_on_the_results": {"notes": ["By Löwdin's projections, Cu's d orbitals hold 9.68 electrons, and dxy + dx²−y² − (dxz + dyz)/2 − dz² is +0.04, with z along the axis of Vzz. These counts move charge from anions to cations, so they compare only between sites with like neighbours, and to about 0.03 electron. A positive imbalance makes Vzz more positive, but uneven p orbitals, which aren't counted, often outweigh it.", "At Ta and Se, a coarser mesh of k-points may change the gradient by up to a quarter, or by 0.04 × 10²¹ V/m² where it is small.", "The remaining notes are on the crystal's structure and ground state.", "The magnetic order is undecided, since the lowest states are too close to rank with confidence. DFT often gives a metal weak moments that the real one lacks, so this one's may not be real."]}, "run_times": {"this_property": ["r²SCAN+rVV10 single point with electric field gradients, 2 runs (7 atoms, spin-polarised): 41 s (1,134 k-points) and 2.0 min (2,200 k-points) on 16 vCPUs.", "r²SCAN+rVV10 single point (7 atoms, 504 k-points, spin-polarised): 30 s on 16 vCPUs (AMD EPYC).", "Together these used 51 vCPU-minutes."]}}